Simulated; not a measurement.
{"formula": "NaAg2CeCl6", "space_group": "P2_1/c", "property": "electric field gradients and quadrupole couplings", "method": {"name": "r²SCAN+U (U = 1 eV on Ce)", "program": "dft", "known_error": "In our tests on 74 crystals, none a known magnet or with a U, 83 quadrupole couplings lay typically 10% from the measured ones, but small ones can be far off, and in four salts with nearly degenerate d orbitals Fe's Mössbauer splittings were mostly 1.6 to 3 times too large."}, "notes": ["The gradients are for atoms at rest. Vzz is the tensor's principal value of largest size. A coupling is the size of eQVzz/h, for the isotope's tabulated quadrupole moment Q (Stone, IAEA, INDC(NDS)-0833, 2021). A site's number counts its element's sites in the structure's order.", "Spin–orbit coupling is left out, which can move the gradients at and beside Ce. In our tests it moved some heavy elements' by next to nothing, and Bi's in Bi₂Se₃ by over half.", "The gradients are those of the magnetic state, whose order, uneven filling of the orbitals or slight distortion can give a site a gradient or an asymmetry that the structure's symmetry forbids. Where it makes a site's atoms differ, the largest is given. An NQR line leaves out the hyperfine field of that order, which would split it.", "The remaining notes are on the crystal's structure and ground state.", "In our tests on UO₂, CeO₂ and CeF₃, the gap in r²SCAN+U was about 1 to 3 eV too narrow (against the measured gaps in Chen and Kaltsoyannis, J. Phys. Chem. C 126, 11426, 2022; Lukens et al., Chemical Science, 2023; and Itoh et al., Journal of Luminescence, 2009).", "r²SCAN+U can choose the wrong magnetic order, or give one to a crystal that really has none."], "caution": "Some of these results are doubtful; see the notes after them.", "structure": {"cell": {"a": 6.988, "b": 7.071, "c": 12.471, "beta": 123.65}, "sites": [["Na", "2a", 0, 0, 0], ["Ag", "4e", 0.252, 0.0611, 0.7456], ["Ce", "2d", 0.5, 0, 0.5], ["Cl", "4e", 0.1196, 0.1011, 0.2542], ["Cl", "4e", 0.2312, 0.6662, 0.0716], ["Cl", "4e", 0.4216, 0.1645, 0.0819]], "relaxed_in": "r²SCAN+U (U = 1 eV on Ce)", "starting_structure": "a calculated one from the Alexandria database"}, "values": {"sites": {"Na": {"Vzz_1e21_V_per_m2": 0.53, "asymmetry": 0.6, "isotope": "23Na", "quadrupole_coupling_size_MHz": 1.33, "highest_NQR_line_MHz": 0.704}, "Ag": {"Vzz_1e21_V_per_m2": -6.96, "asymmetry": 0.64}, "Ce": {"Vzz_1e21_V_per_m2": null}, "Cl1": {"Vzz_1e21_V_per_m2": 5.89, "asymmetry": 0.69, "Vzz_axis": "towards a neighbouring Ag", "isotope": "35Cl", "quadrupole_coupling_size_MHz": 11.6, "highest_NQR_line_MHz": 6.27}, "Cl2": {"Vzz_1e21_V_per_m2": -4.42, "asymmetry": 0.73, "Vzz_axis": "at 90° to its shortest bond (to Ag)", "isotope": "35Cl", "quadrupole_coupling_size_MHz": 8.74, "highest_NQR_line_MHz": 4.75}, "Cl3": {"Vzz_1e21_V_per_m2": 4.79, "asymmetry": 0.86, "Vzz_axis": "at 15° to its shortest bond (to Ag)", "isotope": "35Cl", "quadrupole_coupling_size_MHz": 9.45, "highest_NQR_line_MHz": 5.28}}}, "ground_state": {"method": "r²SCAN+U", "program": "dft", "energy_above_hull_meV_per_atom": 46, "magnetic_order": "ferromagnetic", "kind_of_order_is_decided_in_this_method": false}, "notes_on_the_results": {"notes": ["In 10²¹ V/m², Vzz comes out as +6.4 (asymmetry 0.47) at Ce. That isn't given as a value, since the f shell may be partly filled, and this calculation can't be relied on for which of its orbitals are filled.", "By Löwdin's projections, Cl1's p orbital along the axis of Vzz holds 1.82 electrons, and the two across it 1.87 each on average; Cl2's p orbital along the axis of Vzz holds 1.90 electrons, and the two across it 1.83 each on average; Cl3's p orbital along the axis of Vzz holds 1.80 electrons, and the two across it 1.88 each on average. These counts move charge from anions to cations, so they compare only between sites with like neighbours, and to about 0.03 electron. In our tests an imbalance of under 0.2 electron followed the gradient poorly.", "Where the asymmetry is near 1, Vzz's sign and axis say little.", "The remaining notes are on the crystal's structure and ground state.", "The magnetic order is undecided, since the lowest states are too close to rank with confidence.", "The electrons with a U may settle in several states, and this is the lowest that a search found in this cell."]}, "run_times": {"this_property": ["r²SCAN+U single point with electric field gradients (20 atoms, 72 k-points, spin-polarised): 72 s on 16 vCPUs (Intel Xeon).", "r²SCAN+U single point (20 atoms, 72 k-points, spin-polarised): 2.0 min on 16 vCPUs (Intel Xeon).", "Together these used 51 vCPU-minutes."]}}